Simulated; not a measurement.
{"formula": "Rb2Ag3Cl5", "space_group": "C2/m", "property": "relaxed structure and formation energy", "method": {"name": "r²SCAN+rVV10", "program": "dft"}, "notes": ["A learned potential took the relaxation's first steps, and DFT finished it. No distortion of lower symmetry was looked for, except any that an order of spins or orbitals brings, so the crystal may be unstable against one.", "The hull is built from a list of measured and predicted phases of these elements, in the same method. Most of those were relaxed by a learned potential and then loosely by DFT, which in a few left the potential's cell as it was.", "In our tests the cohesive energies of 22 transition metals missed by 0.4 eV per atom on average, and a compound carries its elements' errors in proportion.", "A label such as Ag1 counts that element's sites, in the structure's order.", "The formation energy is relative to bcc Rb, fcc Ag and Cl₂ molecules.", "Our list of phases has no other structure of this formula, so none was compared.", "r²SCAN+rVV10 puts Cu's and Ag's filled d levels too high, so such a compound's gap is typically 1 to 2 eV too narrow, and can close."], "structure": {"cell": {"a": 14.592, "b": 4.235, "c": 9.035, "beta": 112.69}, "sites": [["Rb", "4i", 0.1702, 0, 0.7099], ["Ag", "2a", 0, 0, 0], ["Ag", "4i", 0.4383, 0, 0.7398], ["Cl", "2d", 0, 0.5, 0.5], ["Cl", "4i", 0.1691, 0, 0.3293], ["Cl", "4i", 0.3831, 0, 0.0412]], "relaxed_in": "r²SCAN+rVV10", "before_relaxation": {"source": "a calculated one from the Alexandria database", "space_group": "C2/m", "cell": {"a": 14.971, "b": 4.325, "c": 9.391, "beta": 112.82}, "sites": [["Rb", "4i", 0.1711, 0, 0.7092], ["Ag", "2a", 0, 0, 0], ["Ag", "4i", 0.439, 0, 0.7339], ["Cl", "2d", 0, 0.5, 0.5], ["Cl", "4i", 0.1655, 0, 0.3231], ["Cl", "4i", 0.3883, 0, 0.0466]]}}, "values": {"formation_energy_eV_per_atom": -1.319, "energy_above_hull_meV_per_atom": 3, "cohesive_energy_eV_per_atom": 3.09, "band_gap_eV": 2.35, "gap_is_direct": false, "least_direct_gap_eV": 2.56, "density_g_per_cm3": 4.33, "volume_Å3_per_atom": 25.75, "magnetic_order": "none", "dimensions_of_bonding": 3, "is_polar": false, "nearest_neighbours_Å": {"Ag–Cl": 2.56, "Rb–Cl": 3.26}, "neighbours": {"Rb": "8 Cl at 3.26 to 3.43 Å", "Ag1": "6 Cl (4 at 2.83 and 2 at 3.05 Å) and 4 Ag at 3.03 Å [AgCl₆ octahedron, angles 80 to 100°]", "Ag2": "5 Cl (4 at 2.56 to 2.65 and 1 at 3.12 Å) and 2 Ag at 3.03 Å [AgCl₅ trigonal bipyramid]", "Cl1": "2 Ag at 2.65 Å (180° apart) and 4 Rb at 3.26 Å", "Cl2": "3 Ag (2 at 2.56 and 1 at 3.05 Å, the nearest two 111° apart) and 3 Rb (2 at 3.28 and 1 at 3.43 Å)", "Cl3": "4 Ag (1 at 2.59, 2 at 2.83 and 1 at 3.12 Å) and 3 Rb (1 at 3.38 and 2 at 3.39 Å)"}, "shortest_distances_of_other_pairs_Å": {"Rb–Ag": 3.82}, "lowest_mixture_of_other_formulas": [{"formula": "Rb2AgCl3", "space_group": "Pnma", "share_of_atoms": 0.6, "formation_energy_eV_per_atom": -1.755, "structure_is_from": "the Materials Project"}, {"formula": "AgCl", "space_group": "Fm-3m", "share_of_atoms": 0.4, "formation_energy_eV_per_atom": -0.673, "structure_is_from": "the Materials Project"}], "energy_above_that_mixture_meV_per_atom": 3}, "notes_on_the_results": {"notes": ["Through its 6 Cl, Ag1 shares faces with 4 Ag, and edges with 2 Ag. Through its 5 Cl, Ag2 shares faces with 2 Ag, an edge with 1 Ag, and corners with 3 Ag (Ag–Cl–Ag 111 to 180°). That count leaves out Rb.", "The relaxed crystal is itself among the listed phases, one from Alexandria.", "No moments survive from a start with parallel spins.", "The band gap is indirect, from the zone-boundary point k = (0.5, 0.5, −0.5) to Γ. The least direct gap lies at Γ. Here k is in the reciprocal axes of the conventional cell."], "on_the_method": {"known_error": "On compounds with a large volume per atom in our tests, it missed measured formation enthalpies by 0.06 eV per atom and volumes by 1.7% on average. Its competing phases and elements may have used any of our builds. Put on one zero, their energies agreed within 0.13 meV per atom in nine of ten, but about one magnetic run in fifty ended in another state."}}, "run_times": {"relaxation_and_ground_state": ["The learned potential PET-MAD, first guess at the structure, which DFT may not use (10 atoms): 11 s on 4 vCPUs (AMD EPYC).", "r²SCAN+rVV10 single point, 2 runs (10 atoms): 16 s (36 k-points, spin-polarised) and 40 s (144 k-points) on 4 vCPUs (Intel Xeon).", "r²SCAN+rVV10 relaxation (10 atoms, 36 k-points, 5 steps): 11 s on 16 vCPUs (Intel Xeon).", "r²SCAN+rVV10 single point with band energies (10 atoms, 36 k-points, bands at 99 k-points): 15 s on 16 vCPUs (Intel Xeon).", "r²SCAN+rVV10 single point with band energies, 2 runs (10 atoms, 36 k-points): 13 s (bands at 15 k-points) and 25 s (bands at 28 k-points) on 4 vCPUs (Intel Xeon).", "Together these used 14 vCPU-minutes."]}}